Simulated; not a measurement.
{"fragment": "SiClI3", "formula": "SiClI3", "face": "Mo₅Si₃(110)", "about": "Part of a network of reactions for the thermal atomic layer deposition of Mo5Si3 on itself. The slab was cut from the crystal at rev-vdW-DF2's lattice (a = 9.661, c = 4.905 Å), and is 6.8 Å thick, with its lowest 39% of atoms held and Si outermost. In rev-vdW-DF2 it had the lowest surface energy of 18 endings of 3 low-index faces that aren't polar, each in its smallest cell, at chemical potentials midway between those of the film's equilibria with its two neighbouring solids. In rev-vdW-DF2's tests of this slab with Cl, CO and an adatom, a finer k-mesh than the energies' moved an energy of adsorption by up to 0.01 eV (0.7%), a wider cell (where the site was the same) by 0.010 eV (0.5%), and more held layers by 0.11 eV (5.8%), where the percentages are of those energies' mean size.", "method": "Plane-wave PAW DFT. rev-vdW-DF2 made the structures and vibrations, from starts that learned potentials proposed, and r²SCAN+rVV10, optB88-vdW and RPBE are single points on those structures. optB88-vdW is close kin to rev-vdW-DF2, so their agreement shows little, and RPBE has no dispersion, so it binds large fragments too weakly. A star marks what is adsorbed. Each fragment is alone in its cell on a clean face, where a film that grows is crowded and rough. Energies are electronic, with no zero-point energy unless they say so. The slab is Mo30Si24, with its lowest 21 atoms held, in a cell of 1.01 nm² by 25 Å, with a dipole correction. Its k-mesh is 2×2 shifted for structures and 3×3 for energies, which are extrapolated from a Gaussian smearing of 0.2 eV. Each energy had a search for lower electronic states. rev-vdW-DF2's also tested for a magnet, and the other methods have spin only where it found one. Free molecules and solids were relaxed in rev-vdW-DF2 too, in cells and meshes of their own, and each method has one cutoff for them and the slab. Atoms count as bonded within 1.22 times the sum of their covalent radii plus 0.1 Å, and hollows of different stacking aren't told apart. Wavenumbers are with the slab held still, so by the reduced mass the stretch of a bond to one of its atoms is too low, by up to about half where that atom is much the lighter.", "search": "The learned potential PET-MAD relaxed 112 starts, which were made by bringing the free molecule down onto the face, so a form that lies behind a barrier isn't among them. It then tried 96 changes to the lowest. Another learned potential relaxed 144 more starts. DFT relaxed 5 of the proposed structures.", "known_errors": ["Against 9 binding energies of H, O and small molecules on Ru, Rh and Ir, derived from measurements, the mean absolute error was 0.33 eV (29% of the mean size) in rev-vdW-DF2, 0.49 (43%) in r²SCAN+rVV10, 0.33 (29%) in optB88-vdW and 0.29 (25%) in RPBE. In rev-vdW-DF2, all of them were too strong. RPBE's error is mostly that of NH₃ and two alkanes, which it binds too weakly or not at all. In rev-vdW-DF2, 7 differences between them of over 0.2 eV (0.61 on average) were 25% off, and 100% had the right sign. So rev-vdW-DF2 missed our pass mark (0.2 eV and 25%, with differences under 50% off and 85% right in sign). Trends between faces are barely tested. No measured case had a halogen, a precursor or a large ligand, or was on Mo or a compound.", "A random 75 early fragments were searched again, about three times as hard and from another seed. In rev-vdW-DF2 that found a state over 0.1 eV lower (3% of a mean formation energy) in 6 of them, by at most 0.8 eV. The larger ones among them had had about 50 to 65 starts on PET-MAD, where later ones have 112."], "first_starts_that_became_something_else_on_PET-MAD": {"SiClI2* + I*": 1}, "adsorption_energy_eV": {"reaction": "SiClI3(g) → SiClI3*", "rev-vdW-DF2": -2.52, "r²SCAN+rVV10": -2.45, "optB88-vdW": -2.47, "RPBE": -0.64, "range": "1.88 eV, 93% of their mean size (0.07 eV without RPBE)", "signs": "agree"}, "formation_energy_eV": {"reaction": "HCl(g) + SiH4(g) + 3 HI(g) → SiClI3* + 4 H2(g)", "rev-vdW-DF2": -5.27, "r²SCAN+rVV10": -5.31, "optB88-vdW": -5.31, "RPBE": -3.04, "range": "2.27 eV, 48% of their mean size (0.04 eV without RPBE)", "signs": "agree"}, "desorption": {"about": "Whole, by detailed balance with an ideal gas, assuming that every collision sticks with no barrier, on 15 sites a nm². It may react sooner. The adsorbate's atoms vibrate harmonically on a rigid slab, with imaginary modes and those under 50 cm⁻¹ raised to that, which understates the entropy of what is loosely bound.", "°C": [200, 300, 400], "rev-vdW-DF2_zero_point_change_on_adsorbing_eV": -0.0, "free_energy_of_adsorption_at_10_Pa_eV": {"rev-vdW-DF2": [-1.12, -0.84, -0.57], "r²SCAN+rVV10": [-1.05, -0.78, -0.5], "optB88-vdW": [-1.08, -0.8, -0.53], "RPBE": [0.76, 1.04, 1.31]}, "log10_rate_constant_per_s": {"rev-vdW-DF2": [-8.4, -3.9, -0.8], "r²SCAN+rVV10": [-7.6, -3.3, -0.2], "optB88-vdW": [-7.9, -3.5, -0.4], "RPBE": [11.7, 12.7, 13.3], "range": [20.1, 16.6, 14.1], "range_without_RPBE": [0.8, 0.6, 0.6]}}, "in_rev-vdW-DF2": {"bonded": "Si to 1 Si; I to 2 Mo (×2)", "bonds_to_the_slab_Å": {"Si2–Si(s)": [2.59], "I3–Mo(s)": [2.81, 2.81], "I5–Mo(s)": [2.81, 2.81]}, "own_bonds_Å": {"Cl1–Si2": 2.12, "Si2–I3": 2.8, "Si2–I4": 2.57, "Si2–I5": 2.8}, "bader_charge_e": -0.57, "bader_charges_e": {"Cl1": -0.73, "Si2": 1.1, "I3": -0.28, "I4": -0.38, "I5": -0.28}, "work_function_eV": {"clean": 4.92, "with_it": 4.79}, "d_band_centre_of_the_bonded_atoms_when_clean_eV": -0.32, "largest_move_of_a_slab_atom_Å": 0.15, "wavenumbers_cm-1": "29 39 59 63 78 87 93 95 114 123 128 139 200 306 442", "structure_Å": "Cl1 0.00 0.00 3.04; Si2 1.15 1.24 1.76; I3 -0.91 3.12 1.51; I4 2.60 2.80 3.20; I5 3.18 -0.67 1.51; Si(s) 1.14 1.22 -0.83; Mo(s) 0.24 3.90 -0.93; Mo(s) -1.60 1.92 -0.93; Mo(s) 3.87 0.53 -0.93; Mo(s) 2.03 -1.45 -0.93"}, "doubts": ["Some of these results are doubtful; see the notes after them."], "notes_on_the_results": {"doubts": ["In DFT 3 of its 5 starts didn't stay whole, and the lowest of those became SiClI* + 2 I*, so this minimum may be a high and short-lived one, whose energy is no guide to how strongly the face binds it."]}, "run_times": ["a search for a fragment's poses with the learned potential PET-MAD (59 atoms): 841 s on 16 vCPUs (Intel Xeon).", "relaxations with a learned potential, and not DFT (59 atoms): 19 s on one shared H100.", "rev-vdW-DF2 relaxation of a slab, 6 runs (54 to 59 atoms): 20 to 531 s each on 16 vCPUs (AMD EPYC, Intel Xeon).", "rev-vdW-DF2 single point on a slab, with a search for lower electronic states, 3 runs (54 to 59 atoms): 17 to 867 s each on 16 vCPUs (AMD EPYC, Intel Xeon).", "r²SCAN+rVV10 single point on a slab, with a search for lower electronic states, 2 runs (54 to 59 atoms): 51 to 139 s each on 16 vCPUs (AMD EPYC, Intel Xeon).", "optB88-vdW single point on a slab, with a search for lower electronic states, 2 runs (54 to 59 atoms): 41 to 46 s each on 16 vCPUs (AMD EPYC, Intel Xeon).", "RPBE single point on a slab, with a search for lower electronic states, 2 runs (54 to 59 atoms): 41 to 90 s each on 16 vCPUs (Intel Xeon).", "rev-vdW-DF2 force constants of an adsorbate by finite differences in the DFT code (59 atoms): 676 s on 16 vCPUs (Intel Xeon)."]}